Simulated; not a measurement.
{"formula": "NbSeI", "space_group": "R3m", "property": "magnetocrystalline anisotropy and orbital moments", "method": {"name": "r²SCAN with spin–orbit coupling", "program": "dft", "known_error": "Our tests hardly cover such a crystal, and so don't give its error."}, "notes": ["These values belong to the calculated collinear order, which may well not be the real one, and another order would have others.", "With 4d and 5d ions we have set three insulators against measurements, whose sizes are uncertain by a factor of two or three. For SrRu₂O₆ and NaOsO₃ r²SCAN gave the measured easy axis, but a smaller size, by up to about five times, or fifteen with canting left out. For (NH₄)₂ReF₆, with rubidium standing in for its ammonium, it gave about twice the size that a powder's susceptibility suggests, and the other sign.", "The finest k-mesh has 243 points, with a smearing of 0.05 eV.", "An element's sites are numbered as they come in the structure.", "The remaining notes are on the crystal's structure and ground state.", "Without a U, the gap in r²SCAN+rVV10 of a compound with moments on an open d shell can be several times too narrow.", "r²SCAN+rVV10 can choose the wrong magnetic order, or give one to a crystal that really has none."], "caution": "Some of these results are doubtful; see the notes after them.", "structure": {"cell": {"a": 7.74, "c": 18.4}, "sites": [["Nb", "3a", 0, 0, 0], ["Nb", "9b", 0.1348, 0.8652, 0.8785], ["Se", "3a", 0, 0, 0.7804], ["Se", "9b", 0.1548, 0.8452, 0.6165], ["I", "3a", 0, 0, 0.2848], ["I", "9b", 0.1626, 0.8374, 0.1165]], "relaxed_in": "r²SCAN+rVV10", "starting_structure": "a measured one from the Crystallography Open Database"}, "values": {"spin_magnetisation_T": 0.07}, "ground_state": {"method": "r²SCAN+rVV10", "program": "dft", "energy_above_hull_meV_per_atom": 0, "magnetic_order": "ferromagnetic", "kind_of_order_is_decided_in_this_method": false}, "notes_on_the_results": {"notes": ["These values may be far off, even in sign, since it is an insulator whose Nb has 0 of one spin's d orbitals, and none of the other's, over 80% full.", "The anisotropy is from self-consistent runs with spin–orbit coupling, since second variation fails for it. In r²SCAN, without the coupling, the spin moments within atomic spheres are Nb2 0.45 μB. Without spin–orbit coupling, and on a rough k-mesh, the gap is about 0.6 eV. With the coupling, the narrowest in the self-consistent runs is 0.51 eV.", "The spins come out lying in the plane at right angles to c. Along c they cost 0.392 meV per magnetic atom more, so K = −0.59 MJ/m³.", "No orbital moments are given, since they come from second variation, which fails for this crystal.", "The anisotropy field 2|K|/M would be 20.3 T, but no field, magnetic hardness or energy product is given as a value where μ₀M is under 0.2 T.", "The anisotropy is for 0 K, and includes the dipolar energy. The anisotropy belongs to the distorted crystal, and can be quite different in space group F-43m, with which the relaxation began.", "The remaining notes are on the crystal's structure and ground state.", "The crystal's relaxation began in space group F-43m with 12 atoms in the primitive cell, and didn't keep that symmetry.", "The magnetic order is undecided, since the lowest states are too close to rank with confidence."]}, "run_times": {"this_property": ["r²SCAN single point with force-theorem magnetic anisotropy, stopped by an error (12 atoms, 4×4×4 k-mesh, spin-polarised): 60 s on 16 vCPUs (AMD EPYC).", "r²SCAN single point (12 atoms, 4×4×4 k-mesh, spin-polarised): 61 s on 4 vCPUs (AMD EPYC).", "pymatgen, Ewald sums of magnetic dipoles: 1 s on 4 vCPUs (Intel Xeon).", "r²SCAN+SOC single point, 6 runs (12 atoms): from 92 s (4×4×4 k-mesh) to 9.1 min (243 k-points) on 16 vCPUs (AMD EPYC), summing to 29 min.", "Together these used 8.1 vCPU-hours."]}}